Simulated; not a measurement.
{"material": "amorphous SiO₂/largely crystalline HfO₂ with an oxide layer of 75% Dy and 25% Na", "family": "dipole layers between amorphous silica and largely crystalline hafnia", "design": {"dopant": "Na", "codopant": "Dy", "share": 75}, "added_cations_1e14_per_cm2": {"Dy": 5.44, "Na": 1.81}, "method": "Learned potentials made this structure. NEP89 quenched the two films, and PET-MAD relaxed them, and then, with every mass set to 25 u, melted the middle of the stack at 5000 K, held it at 3200 K for 4.5 ps, cooled it to 1400 K in 9 ps and then to 100 K, and relaxed it. r²SCAN in our DFT code at 500 eV (PAW, Γ point, dipole correction) then relaxed it for up to 12 steps, towards 0.12 eV/Å. Atoms tagged 0 stayed where the potentials put them, and those tagged 2 moved as one body. The undoped stacks' and crystalline oxides' values were calculated beforehand in our DFT code, with the same PAW files. A threshold shift is the vacuum step of a blank, which is the same stack with a layer of HfO₂, less this stack's. The learned potential is poor for open 4f shells, so it melted Y in place of Dy, and only the DFT relaxation tells the two apart. There Dy is trivalent, with its 4f electrons held in the core, so their levels are left out of the gap.", "check_against_measurements": "This method missed its check: for six elements, differences between mean shifts were 0.32 V off, where 0.25 was allowed and predicting no change gives 0.44. That supports a large change's direction, and not its size. The other quantities are unchecked. Measured with Dy alone, in other stacks: about −0.25 V from a 1 nm cap, of which an unknown share reached the interface (Van Elshocht et al., Journal of Vacuum Science and Technology B 27, 209, 2009). No measured shift was compared for Na.", "limits": "There is no silicon channel, gate metal or fixed charge, and the layer was put at the interface by hand. The potentials have no explicit long-range electrostatics. PET-MAD's energies favour large dipoles more than r²SCAN's do, so it probably exaggerates differences between layers. The slab's free faces can set its gap. The melt's height is fixed by an assumed volume for each oxide, which the added thickness mostly repeats.", "note": "This is one small glass. Its step scatters from glass to glass by 0.6 to 1.2 V, depending on the layer, so only the mean of many is a prediction. A state's shares are as our DFT code divides it among the atoms, and another division would give other shares.", "caution": "Some of these results are doubtful; see the notes after them.", "zero_of_the_shifts": "The blank only adds HfO₂ to HfO₂, which should shift nothing, yet its vacuum step lies 0.26 ± 0.05 V from that of the stack with no layer, for an unknown cause. So the zero of these shifts is unsure by about that much, and those from the blank were mostly more negative than the measured ones.", "threshold_shift_of_all_cells_V": {"mean": -0.84, "standard_error": 0.089, "cells": 127, "mean_from_the_stack_with_no_layer": -0.579}, "r2SCAN": {"vacuum_step_hafnia_less_silica_eV": 0.088, "slab_gap_eV": 3.857, "highest_filled_state_shares": {"Si": 0.0, "O": 0.96, "Hf": 0.04, "Na": 0.0, "Dy": 0.0}, "lowest_empty_state_shares": {"Si": 0.11, "O": 0.64, "Hf": 0.1, "Na": 0.03, "Dy": 0.11}, "threshold_shift_V": -2.171, "largest_force_left_eV_per_angstrom": 0.093, "dopants": {"Dy": {"effective_coordination_number": 5.4, "oxygen_bond_angstrom": 2.251, "share_of_its_oxygens_on_Si": 0.48, "share_of_its_oxygens_on_Hf": 0.76}, "Na": {"effective_coordination_number": 4.29, "oxygen_bond_angstrom": 2.333, "share_of_its_oxygens_on_Si": 0.6, "share_of_its_oxygens_on_Hf": 0.4}}, "Si_O_Si_bridges": 41, "oxygens_on_one_Si": 14, "O_O_bonds": 0}, "structure_from_the_learned_potentials": {"cell_angstrom": [10.5, 10.5, 29.0], "elements": "Si Si Si O O Si O Si O O O O O Si O Si O Si O O O Si O O Si O O O O O Si Si Si O Si Si O Si O O O O Si O Si O O O O O Si Si O O O Si Si O O O Si O O Si O O O O O O O O Hf O O O Hf O O O O O O O O O O O Hf Hf O O O O Hf O Hf Hf Hf Hf Hf O O O O Hf O Hf O Hf Hf O O O O Hf O O Hf O Hf Hf Hf O O Hf Hf O Hf Hf O O O O Hf O O O O O O O O O Na Dy O O O O Dy Dy O O O Dy Na Dy Dy O O O", "tags": "100000100111101010100010000011111100110000011010001111111110111101101000122212212212222111111221112121211212122211211122211221112212212111221221111111111111111111", "positions_angstrom": [[4.213, 6.651, 11.982], [4.351, 6.326, 8.87], [2.448, 8.462, 8.021], [2.838, 4.144, 6.181], [7.627, 9.33, 5.324], [5.653, 1.527, 7.771], [5.14, 0.798, 9.081], [7.677, 0.293, 6.018], [6.146, 0.677, 6.451], [3.515, 2.909, 12.105], [5.529, 7.606, 11.976], [3.847, 6.333, 10.424], [3.025, 7.435, 12.819], [7.079, 5.138, 6.124], [7.066, 9.421, 10.659], [1.261, 4.443, 6.431], [3.685, 3.712, 14.726], [0.442, 7.311, 6.372], [2.791, 1.226, 10.178], [1.574, 8.473, 6.638], [0.241, 3.421, 5.63], [9.214, 2.897, 5.946], [1.14, 1.662, 12.167], [8.537, 1.519, 5.287], [8.112, 7.9, 5.954], [5.745, 7.101, 8.712], [7.882, 7.853, 7.574], [10.353, 6.924, 7.823], [1.503, 3.615, 10.468], [8.982, 10.45, 12.113], [0.08, 7.564, 9.346], [8.634, 9.917, 10.618], [8.509, 5.102, 10.829], [0.473, 6.152, 10.114], [7.291, 6.694, 8.564], [4.309, 4.074, 6.86], [4.355, 9.612, 10.837], [5.734, 9.198, 11.626], [3.362, 9.729, 8.369], [4.557, 2.524, 7.172], [8.149, 4.062, 5.562], [8.451, 0.153, 7.436], [8.473, 1.536, 8.304], [9.542, 8.661, 10.025], [3.832, 0.094, 9.666], [7.405, 5.312, 7.715], [1.436, 8.435, 9.286], [3.285, 7.091, 7.936], [7.002, 2.208, 8.374], [9.685, 7.836, 5.519], [1.742, 7.713, 13.779], [2.249, 2.354, 11.246], [8.105, 6.416, 9.943], [8.69, 10.263, 14.908], [0.386, 7.12, 13.116], [10.363, 5.63, 13.526], [8.274, 9.142, 16.037], [8.879, 0.863, 9.758], [8.154, 10.106, 17.384], [4.376, 4.826, 8.294], [4.346, 3.715, 13.239], [7.211, 4.494, 11.534], [0.278, 4.681, 20.059], [0.542, 4.587, 9.59], [0.984, 4.418, 8.051], [4.541, 5.267, 12.757], [7.056, 8.154, 15.807], [9.368, 2.627, 7.544], [5.851, 10.034, 12.982], [7.318, 6.586, 5.389], [1.026, 5.926, 5.793], [5.529, 4.662, 5.934], [3.484, 8.574, 18.366], [3.837, 6.378, 21.89], [6.324, 1.132, 23.649], [3.837, 9.877, 21.892], [7.451, 2.728, 19.735], [6.366, 6.378, 21.693], [1.119, 6.374, 21.714], [6.637, 6.167, 18.315], [6.323, 4.629, 23.647], [3.525, 1.124, 23.71], [2.315, 1.984, 19.12], [8.764, 8.126, 23.713], [1.079, 4.624, 23.67], [6.324, 8.134, 23.643], [9.093, 2.871, 21.898], [1.061, 4.726, 14.034], [6.182, 9.84, 19.513], [0.969, 8.789, 16.376], [7.783, 8.549, 19.58], [8.023, 4.53, 20.193], [4.884, 8.235, 19.984], [6.366, 9.885, 21.689], [2.376, 6.375, 23.293], [7.784, 0.693, 19.72], [0.842, 6.565, 19.519], [7.961, 6.448, 19.758], [10.211, 1.123, 22.193], [9.038, 1.376, 16.623], [7.617, 9.876, 23.277], [2.857, 6.594, 19.405], [1.12, 9.876, 21.712], [8.657, 2.619, 13.365], [4.726, 4.384, 20.051], [2.375, 2.874, 23.293], [9.115, 5.546, 14.582], [10.208, 4.623, 22.195], [0.116, 10.405, 17.635], [7.617, 6.376, 23.28], [2.376, 9.875, 23.294], [9.093, 9.874, 21.896], [10.313, 8.202, 20.11], [1.155, 3.539, 17.382], [6.368, 2.874, 21.69], [0.513, 2.886, 19.278], [4.07, 1.902, 17.106], [5.13, 1.164, 20.04], [7.616, 2.872, 23.279], [3.524, 8.125, 23.709], [4.955, 4.628, 22.174], [7.679, 4.285, 13.55], [4.632, 5.865, 18.678], [1.121, 2.869, 21.711], [3.839, 2.876, 21.894], [9.392, 9.953, 19.316], [4.231, 2.63, 18.993], [1.388, 7.807, 17.958], [4.954, 8.129, 22.171], [4.956, 1.127, 22.173], [2.662, 9.78, 16.79], [1.08, 8.126, 23.67], [8.763, 4.622, 23.711], [10.306, 1.109, 20.097], [10.209, 8.125, 22.195], [4.011, 4.494, 17.432], [0.221, 1.481, 15.501], [9.412, 6.303, 18.411], [1.08, 1.127, 23.67], [8.766, 1.122, 23.712], [6.229, 3.0, 18.269], [9.094, 6.375, 21.901], [3.523, 4.627, 23.708], [9.539, 8.119, 16.181], [4.965, 8.89, 15.701], [8.049, 6.26, 16.471], [9.13, 2.575, 18.252], [1.374, 9.272, 14.172], [5.835, 3.018, 13.526], [9.465, 4.126, 9.895], [7.217, 1.01, 13.671], [5.547, 3.213, 16.118], [5.051, 9.776, 17.937], [4.204, 7.269, 17.204], [6.803, 4.836, 15.32], [0.09, 0.48, 13.572], [9.622, 2.349, 11.315], [2.206, 4.853, 15.924], [2.022, 1.379, 16.951], [7.327, 1.876, 15.736], [9.431, 5.21, 12.206], [1.893, 7.121, 15.306]]}, "structure_after_r2SCAN": {"cell_angstrom": [10.5, 10.5, 29.0], "elements": "Si Si Si O O Si O Si O O O O O Si O Si O Si O O O Si O O Si O O O O O Si Si Si O Si Si O Si O O O O Si O Si O O O O O Si Si O O O Si Si O O O Si O O Si O O O O O O O O Hf O O O Hf O O O O O O O O O O O Hf Hf O O O O Hf O Hf Hf Hf Hf Hf O O O O Hf O Hf O Hf Hf O O O O Hf O O Hf O Hf Hf Hf O O Hf Hf O Hf Hf O O O O Hf O O O O O O O O O Na Dy O O O O Dy Dy O O O Dy Na Dy Dy O O O", "tags": "100000100111101010100010000011111100110000011010001111111110111101101000122212212212222111111221112121211212122211211122211221112212212111221221111111111111111111", "positions_angstrom": [[4.305, 6.58, 11.94], [4.351, 6.326, 8.87], [2.448, 8.462, 8.021], [2.838, 4.144, 6.181], [7.627, 9.33, 5.324], [5.653, 1.527, 7.771], [5.182, 0.756, 9.067], [7.677, 0.293, 6.018], [6.146, 0.677, 6.451], [3.611, 2.901, 11.952], [5.604, 7.552, 11.875], [3.856, 6.276, 10.407], [3.12, 7.367, 12.741], [7.079, 5.138, 6.124], [7.064, 9.423, 10.596], [1.261, 4.443, 6.431], [3.777, 3.562, 14.594], [0.442, 7.311, 6.372], [2.818, 1.238, 10.08], [1.574, 8.473, 6.638], [0.241, 3.421, 5.63], [9.214, 2.897, 5.946], [1.246, 1.587, 12.116], [8.537, 1.519, 5.287], [8.112, 7.9, 5.954], [5.745, 7.101, 8.712], [7.882, 7.853, 7.574], [10.353, 6.924, 7.823], [1.49, 3.582, 10.451], [9.006, 10.393, 12.055], [0.09, 7.544, 9.343], [8.636, 9.894, 10.569], [8.514, 5.059, 10.759], [0.49, 6.133, 10.099], [7.291, 6.694, 8.564], [4.309, 4.074, 6.86], [4.364, 9.597, 10.823], [5.753, 9.16, 11.588], [3.362, 9.729, 8.369], [4.557, 2.524, 7.172], [8.149, 4.062, 5.562], [8.451, 0.153, 7.436], [8.473, 1.536, 8.304], [9.542, 8.644, 9.981], [3.858, 0.081, 9.652], [7.405, 5.312, 7.715], [1.444, 8.418, 9.289], [3.285, 7.091, 7.936], [7.002, 2.208, 8.374], [9.685, 7.836, 5.519], [1.808, 7.58, 13.664], [2.301, 2.334, 11.189], [8.133, 6.413, 9.921], [8.785, 10.121, 14.754], [0.466, 6.984, 12.972], [10.462, 5.493, 13.414], [8.356, 8.986, 15.863], [8.893, 0.856, 9.74], [8.214, 9.936, 17.214], [4.376, 4.826, 8.294], [4.455, 3.634, 13.125], [7.213, 4.45, 11.437], [0.443, 4.455, 19.85], [0.546, 4.573, 9.582], [0.984, 4.418, 8.051], [4.667, 5.206, 12.707], [7.147, 7.995, 15.6], [9.368, 2.627, 7.544], [5.872, 9.951, 12.962], [7.318, 6.586, 5.389], [1.026, 5.926, 5.793], [5.529, 4.662, 5.934], [3.62, 8.353, 18.144], [4.018, 6.147, 21.669], [6.505, 0.9, 23.428], [4.018, 9.646, 21.671], [7.613, 2.508, 19.541], [6.547, 6.147, 21.471], [1.3, 6.143, 21.492], [6.759, 5.964, 18.15], [6.504, 4.398, 23.425], [3.706, 0.893, 23.489], [2.474, 1.76, 18.885], [8.945, 7.894, 23.491], [1.26, 4.393, 23.448], [6.505, 7.903, 23.421], [9.274, 2.64, 21.677], [1.182, 4.585, 13.85], [6.338, 9.618, 19.278], [1.051, 8.626, 16.247], [7.944, 8.326, 19.378], [8.202, 4.299, 20.005], [5.052, 7.996, 19.744], [6.547, 9.654, 21.467], [2.557, 6.144, 23.072], [7.945, 0.478, 19.555], [0.976, 6.338, 19.312], [8.085, 6.216, 19.593], [10.392, 0.891, 21.972], [9.16, 1.194, 16.474], [7.798, 9.645, 23.056], [2.998, 6.409, 19.207], [1.302, 9.645, 21.491], [8.738, 2.54, 13.212], [4.888, 4.162, 19.841], [2.556, 2.642, 23.071], [9.245, 5.378, 14.494], [10.389, 4.391, 21.974], [0.205, 10.209, 17.436], [7.798, 6.144, 23.058], [2.556, 9.644, 23.072], [9.274, 9.642, 21.675], [10.49, 7.986, 19.894], [1.314, 3.368, 17.203], [6.549, 2.643, 21.469], [0.676, 2.663, 19.096], [4.23, 1.694, 16.892], [5.295, 0.939, 19.812], [7.797, 2.641, 23.058], [3.705, 7.894, 23.488], [5.136, 4.396, 21.952], [7.764, 4.194, 13.435], [4.758, 5.669, 18.514], [1.302, 2.638, 21.489], [4.02, 2.645, 21.673], [9.533, 9.731, 19.159], [4.395, 2.41, 18.789], [1.508, 7.546, 17.732], [5.135, 7.898, 21.95], [5.137, 0.896, 21.952], [2.766, 9.59, 16.632], [1.261, 7.895, 23.449], [8.944, 4.391, 23.489], [10.484, 0.881, 19.886], [10.39, 7.894, 21.974], [4.142, 4.282, 17.276], [0.33, 1.337, 15.345], [9.532, 6.09, 18.233], [1.261, 0.896, 23.449], [8.947, 0.89, 23.49], [6.389, 2.787, 18.072], [9.275, 6.143, 21.679], [3.704, 4.395, 23.487], [9.62, 7.968, 16.021], [5.055, 8.736, 15.497], [8.146, 6.131, 16.336], [9.297, 2.376, 18.086], [1.441, 9.133, 14.047], [5.925, 2.905, 13.381], [9.47, 4.101, 9.815], [7.328, 0.914, 13.555], [5.67, 3.066, 15.962], [5.181, 9.554, 17.715], [4.317, 7.037, 16.978], [6.878, 4.741, 15.17], [0.182, 0.336, 13.459], [9.769, 2.322, 11.255], [2.337, 4.727, 15.789], [2.186, 1.214, 16.741], [7.476, 1.773, 15.576], [9.456, 5.136, 12.116], [1.954, 6.947, 15.155]]}, "notes_on_the_results": {"known_limit": "Where our DFT code holds a lanthanide's 4f shell in the core, it uses pslibrary's PAW files with an added f projector. That projector was set by agreement with VASP, so a repeat in VASP isn't wholly independent. "}, "run_times": ["melt and quench of 2 cells with the learned potential PET-MAD, 64 runs (162 atoms): 2,286 to 7,151 s each on 4 vCPUs (AMD EPYC, Intel Xeon).", "r²SCAN relaxation in our DFT code, 127 runs (162 atoms): 120 to 1,140 s each on 16 vCPUs (AMD EPYC, Intel Xeon).", "HSE06 single point in our DFT code, 4 runs (162 atoms): 818 to 1,476 s each on 16 vCPUs (Intel Xeon)."]}